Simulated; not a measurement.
{"formula": "AgBi2SbO6", "space_group": "R3", "property": "electric field gradients and quadrupole couplings", "method": {"name": "r²SCAN", "program": "dft", "known_error": "In our tests on 74 crystals, 83 quadrupole couplings of various elements lay typically 10% from the measured ones, and within 25% four times in five, though small ones can be far off."}, "notes": ["The gradients are for atoms at rest. Vzz is the tensor's principal value of largest size. A coupling is the size of eQVzz/h, for the isotope's tabulated quadrupole moment Q (Stone, IAEA, INDC(NDS)-0833, 2021, and for Bi arXiv:2503.19488). A site's number counts its element's sites in the structure's order. The gradients are calculated with harder PAW data than usual, which can change the gradients at elements other than Bi by about a tenth.", "Spin–orbit coupling is left out, which can move the gradients at and beside Bi and Sb. In our tests it moved some heavy elements' by next to nothing, and Bi's in Bi₂Se₃ by over half.", "The remaining notes are on the crystal's structure and ground state.", "r²SCAN puts Cu's and Ag's filled d levels too high, so such a compound's gap is typically 0.8 to 1.5 eV too narrow, and can close.", "With spin–orbit coupling a gap in r²SCAN is usually too narrow, so it needn't be nearer the real one than the gap without."], "structure": {"cell": {"a": 5.919, "c": 14.529}, "sites": [["Ag", "3a", 0, 0, 0], ["Bi", "3a", 0, 0, 0.2413], ["Bi", "3a", 0, 0, 0.7535], ["Sb", "3a", 0, 0, 0.4536], ["O", "9b", -0.003, 0.7442, 0.3583], ["O", "9b", 0.0143, 0.4111, 0.1855]], "relaxed_in": "r²SCAN", "starting_structure": "a calculated one from the Alexandria database"}, "values": {"sites": {"Ag": {"Vzz_1e21_V_per_m2": 17.2, "asymmetry": 0.0}, "Bi1": {"Vzz_1e21_V_per_m2": -41.1, "asymmetry": 0.0, "Vzz_axis": "along c", "isotope": "209Bi", "quadrupole_coupling_size_MHz": 419, "highest_NQR_line_MHz": 69.8}, "Bi2": {"Vzz_1e21_V_per_m2": 2.52, "asymmetry": 0.0, "Vzz_axis": "along c", "isotope": "209Bi", "quadrupole_coupling_size_MHz": 25.7, "highest_NQR_line_MHz": 4.28}, "Sb": {"Vzz_1e21_V_per_m2": 2.9, "asymmetry": 0.0, "isotope": "121Sb", "quadrupole_coupling_size_MHz": 38.0, "highest_NQR_line_MHz": 11.4}, "O1": {"Vzz_1e21_V_per_m2": -5.14, "asymmetry": 0.63, "isotope": "17O", "quadrupole_coupling_size_MHz": 3.18, "highest_NQR_line_MHz": 0.895}, "O2": {"Vzz_1e21_V_per_m2": 8.21, "asymmetry": 0.58, "isotope": "17O", "quadrupole_coupling_size_MHz": 5.08, "highest_NQR_line_MHz": 1.44}}}, "ground_state": {"method": "r²SCAN", "program": "dft", "energy_above_hull_meV_per_atom": 71, "magnetic_order": "none"}, "notes_on_the_results": {"notes": ["By Löwdin's projections, Bi1's p orbital along the axis of Vzz holds 0.62 electrons, and the two across it 0.51 each on average; Bi2's p orbital along the axis of Vzz holds 0.52 electrons, and the two across it 0.53 each on average. These counts move charge from anions to cations, so they compare only between sites with like neighbours, and to about 0.03 electron. In our tests an imbalance of under 0.2 electron followed the gradient poorly."]}, "run_times": {"this_property": ["r²SCAN single point with electric field gradients (10 atoms, 320 k-points, 800 eV cutoff): 46 s on 4 vCPUs (AMD EPYC).", "r²SCAN single point (10 atoms, 320 k-points): 22 s on 4 vCPUs (AMD EPYC).", "Together these used 4.5 vCPU-minutes."]}}